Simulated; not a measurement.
{"series": "Hg on Ga in GaN", "what_changes": "the dopant's concentration, and with it the shape of its ordered array", "about": "These values are gathered from the members' own records, and the series may have further members that aren't given here. A pair of members is compared in the methods that have both. The methods disagree on it if two put it in opposite orders, each by more than any stated margin, and it's otherwise too close to tell if one is within that margin. Signs are counted likewise. A percentage is null where the mean size is within the margin. Agreement between methods doesn't show that they're right.", "quantities": [{"quantity": "free electrons for each dopant, with holes negative", "methods_and_checks": ["Plane-wave PAW calculations in VASP 6.6.1 (our patched build) of ordered supercells with the undoped lattice, on r²SCAN's structures (with rVV10 in a layered host), with no spin–orbit coupling. Our own script unfolds their bands onto the host's."], "members": [{"member": "1.39% of the Ga sites (6.1×10²⁰ cm⁻³)", "note": "In r²SCAN, TASK and LAK it has a moment. In r²SCAN, TASK and LAK its carriers are neither clearly free nor clearly bound. In r²SCAN, TASK and LAK a band edge isn't well defined."}, {"member": "2.78% of the Ga sites (1.2×10²¹ cm⁻³)", "note": "In HSE06, r²SCAN, TASK and LAK it has a moment. In r²SCAN, TASK and LAK its carriers are neither clearly free nor clearly bound. In HSE06, r²SCAN, TASK and LAK a band edge isn't well defined.", "HSE06": 0.0}, {"member": "6.25% of the Ga sites (2.7×10²¹ cm⁻³)", "note": "In HSE06, r²SCAN, TASK and LAK it has a moment. In HSE06, r²SCAN, TASK and LAK a band edge isn't well defined.", "HSE06": 0.0, "r²SCAN": 0.0, "TASK": 0.0, "LAK": 0.0}]}, {"quantity": "the lattice's mean linear strain over the dopants' density, in Å³", "methods_and_checks": ["r²SCAN in VASP 6.6.1 (our patched build): the stress of an ordered supercell, relaxed at the undoped lattice, over the host's stiffness. Against measured lattices, for 17 dopants in Si, Ge, diamond, GaAs, GaSb and two oxides, the median error in the strain over the dopants' density was 0.25 Å³, or 9%, with every sign right, which passed our check. In those oxides, Nb's in SrTiO₃ was 1% too large, and Sn's in In₂O₃ 37% too small. It has no layered host."], "members": [{"member": "1.39% of the Ga sites (6.1×10²⁰ cm⁻³)", "note": "In r²SCAN, TASK and LAK it has a moment. In r²SCAN, TASK and LAK its carriers are neither clearly free nor clearly bound. In r²SCAN, TASK and LAK a band edge isn't well defined.", "r²SCAN": 3.25}, {"member": "2.78% of the Ga sites (1.2×10²¹ cm⁻³)", "note": "In HSE06, r²SCAN, TASK and LAK it has a moment. In r²SCAN, TASK and LAK its carriers are neither clearly free nor clearly bound. In HSE06, r²SCAN, TASK and LAK a band edge isn't well defined.", "r²SCAN": 3.23}, {"member": "6.25% of the Ga sites (2.7×10²¹ cm⁻³)", "note": "In HSE06, r²SCAN, TASK and LAK it has a moment. In HSE06, r²SCAN, TASK and LAK a band edge isn't well defined.", "r²SCAN": 3.26}]}]}